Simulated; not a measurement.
{"formula": "K3BeF5", "space_group": "I4/mcm", "property": "band gap under pressure", "method": {"name": "r²SCAN, from cells of slightly less and more volume with the shape and atoms relaxed, at 0 K", "program": "dft", "known_error": "In our tests of r²SCAN on nine mostly stiff crystals without moments, the gap's dE/d ln V was on average 1.0 eV from the measured one and its dE/dP 7 meV per GPa, though a soft crystal's error per GPa can be many times that."}, "notes": ["The remaining notes are on the crystal's structure and ground state.", "A measured crystal that otherwise matches it is reported with a distortion to a lower symmetry, which the calculated one lacks.", "The gap of a halide in r²SCAN is typically 25 to 35% too narrow, by our tests."], "values": {"gap_slope_with_pressure_meV_per_GPa": 148, "gap_slope_with_log_volume_eV": -5.35, "least_direct_gap_slope_with_log_volume_eV": -5.35, "hydrostatic_bulk_modulus_GPa": 36.3}, "structure": {"cell": {"a": 7.08, "c": 10.74}, "sites": [["K", "4a", 0, 0, 0.25], ["K", "8h", 0.1783, 0.6783, 0], ["Be", "4b", 0, 0.5, 0.25], ["F", "4c", 0, 0, 0], ["F", "16l", 0.1249, 0.6249, 0.3355]], "relaxed_in": "r²SCAN", "starting_structure": "a measured one from the Crystallography Open Database"}, "ground_state": {"method": "r²SCAN", "program": "dft", "energy_above_hull_meV_per_atom": 0, "band_gap_eV": 7.34, "magnetic_order": "none"}, "notes_on_the_results": {"notes": ["With 2% less and more volume (steps of 0.02 in ln V), and the shape and atoms relaxed, the pressure changes by +0.76 and −0.69 GPa, which is a bulk modulus of 36.3 GPa. Each 1% of volume changes a by 0.39% and c by 0.22%.", "The r²SCAN gap changes by +109 meV when squeezed and by −105 meV when stretched, so dE/d ln V is −5.35 eV and dE/dP is 147.6 meV per GPa.", "The gap stays direct, so the least direct gap has nearly the same slope.", "The remaining notes are on the crystal's structure and ground state.", "The crystal's relaxation began in space group P4/ncc with 36 atoms in the primitive cell, and ended within 0.03 Å of the higher symmetry of space group I4/mcm."]}, "run_times": {"this_property": ["r²SCAN relaxation in a fixed cell, 5 runs (18 atoms, 144 k-points): from 7 s (1 step) to 10 s (3 steps) on 16 vCPUs (AMD EPYC), summing to 42 s.", "r²SCAN single point with band energies, 3 runs (18 atoms, 75 k-points, bands at 32 k-points): 11 s each on 4 vCPUs (AMD EPYC), summing to 33 s.", "Together these used 13 vCPU-minutes."]}}